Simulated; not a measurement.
{"formula": "Lu2In", "space_group": "P6_3/mmc", "property": "surface energy and work function", "of": {"face": "(1 0 -1 0)", "termination": "half a plane of Lu, with LuIn at 1.51 Å beneath it as cut"}, "method": {"name": "r²SCAN on a slab", "program": "dft", "known_error": "In our r²SCAN tests, work functions were 0.2 eV too low on average and up to 0.7 (37 faces of 16 crystals), and five elements' mean surface energies within 21% of measurement; compounds' are untested."}, "notes": ["The surface stress is rough: in our test on one face of a metal, it went from 0.8 to 1.9 N/m with the mesh and the thickness.", "The cut leaves half of one plane on each side, and a face that ends in a whole plane can have very different values.", "The cut breaks 23.3 Lu–In (3.02 to 3.44 Å) and 17.5 Lu–Lu (3.44 Å) bonds per nm², for the two new faces together.", "The slab is bare and stoichiometric. A learned potential (PET-OMat) chose its cut and starting positions, from which r²SCAN relaxed it. A reconstruction may have been missed, and no other thickness was tried."], "caution": "Some of these results are doubtful; see the notes after them.", "structure": {"cell": {"a": 5.237, "c": 6.556}, "sites": [["Lu", "2a", 0, 0, 0], ["Lu", "2c", "1/3", "2/3", 0.25], ["In", "2d", "1/3", "2/3", 0.75]], "relaxed_in": "r²SCAN", "starting_structure": "a calculated one from the Materials Project", "slab": {"atoms": 36, "thickness_A": 13.6, "surface_cell": {"a": 6.56, "b": 10.47, "gamma": 90.0}}}, "values": {"surface_energy_J_per_m2": 1.19, "work_function_eV": 3.3, "tensile_surface_stress_averaged_over_directions_N_per_m": 0.7, "outer_atoms_move_out_from_slab_middle_A": {"Lu": -0.33}}, "ground_state": {"method": "r²SCAN", "program": "dft", "energy_above_hull_meV_per_atom": 0, "magnetic_order": "ferromagnetic", "kind_of_order_is_decided_in_this_method": false}, "notes_on_the_results": {"notes": ["The slab loses the crystal's weak moments, of up to 0.13 μB, so its energy is counted from the crystal without them. A run can lose moments even where they would lower its energy, so a slab with moments may be lower.", "Another cut of this face gives 1.18 J/m².", "The remaining notes are on the crystal's structure and ground state.", "The magnetic order is undecided, since the lowest states are too close to rank with confidence. DFT often gives a metal weak moments that the real one lacks, so this one's may not be real."]}, "run_times": {"this_property": ["The learned potential PET-OMat, first guess at the structure, which DFT may not use (6 atoms): 7 s on 4 vCPUs (Intel Xeon).", "The learned potential PET-OMat, screening and relaxations of candidate slabs, 3 runs (at most 96 atoms): from 34 s (1 face) to 3.3 min (13 faces) on 16 vCPUs (AMD EPYC), summing to 4.5 min.", "r²SCAN relaxation in a fixed cell, 2 runs (spin-polarised, cell with vacuum): 4.8 min (24 atoms, 24 k-points, 5 steps) and 5.4 min (18 atoms, 42 k-points, 4 steps) on 4 vCPUs.", "r²SCAN relaxation in a fixed cell, 4 runs (spin-polarised, cell with vacuum): from 34 s (12 atoms, 49 k-points, 4 steps) to 12 min (36 atoms, 24 k-points, 7 steps) on 16 vCPUs (AMD EPYC), summing to 20 min.", "r²SCAN single point, 5 runs (spin-polarised): from 40 s (6 atoms, 1,210 k-points) to 14 min (24 atoms, 54 k-points, cell with vacuum) on 4 vCPUs, summing to 27 min.", "r²SCAN single point, 6 runs: from 31 s (12 atoms, 810 k-points) to 10 min (36 atoms, 54 k-points, spin-polarised, cell with vacuum) on 16 vCPUs (AMD EPYC), summing to 17 min.", "Together these used 14 vCPU-hours.", "These runs were for 5 cuts of its faces together."]}}